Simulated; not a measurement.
{"formula": "RbBe2(BO3)F2", "space_group": "R-3c", "property": "spin–orbit splittings at the band edges", "method": {"name": "r²SCAN with spin–orbit coupling", "program": "dft", "known_error": "In our tests on 11 semiconductors with no atom heavier than tellurium, r²SCAN's split-off energies were typically 5% under the measured ones (in Carrier and Wei, arXiv:cond-mat/0403409), while its gaps are usually too narrow, and its spin splittings have had only one test against measurement (Sakano et al., arXiv:1205.3005)."}, "notes": ["The bands, and so the gap, were made self-consistent with spin–orbit coupling, with no atom moved.", "The crystal has an inversion, which with time reversal keeps every level twofold, so no band's spins are split.", "The remaining notes are on the crystal's structure and ground state.", "The gap in r²SCAN is typically 20 to 30% too narrow, by our tests."], "values": {"r²SCAN_gap_without_the_coupling_eV": 6.74, "r²SCAN_gap_with_the_coupling_eV": 6.74, "valence_top_at": "Γ", "conduction_bottom_at": "Γ", "valence_spin_splitting_meV": 0, "valence_spin_splitting_coefficient_α_eV_Å": 0, "conduction_spin_splitting_meV": 0, "conduction_spin_splitting_coefficient_α_eV_Å": 0}, "measured": ["Measured on RbBe2BO3F2 (R32): optical gap 7.75 eV (UV absorption edge).", "Measured on RbBe2BO3F2 (R32): optical gap 8.18 eV (UV absorption edge)."], "structure": {"cell": {"a": 4.442, "c": 39.535}, "sites": [["Rb", "6b", 0, 0, 0], ["Be", "12c", 0, 0, 0.0976], ["B", "6a", 0, 0, 0.25], ["O", "18e", 0.3087, 0, 0.25], ["F", "12c", 0, 0, 0.1362]], "relaxed_in": "r²SCAN", "starting_structure": "a calculated one from the Open Quantum Materials Database"}, "ground_state": {"method": "r²SCAN", "program": "dft", "energy_above_hull_meV_per_atom": 0, "magnetic_order": "none"}, "notes_on_the_results": {"notes": ["Without the coupling, neither edge is a threefold level that lies clear of the other bands, so no split-off energy is given."]}, "run_times": {"this_property": ["r²SCAN+SOC single point with band energies (18 atoms, 49 k-points, with a search for the band edges over many further k-points): 9 s on 16 vCPUs (AMD EPYC)."]}}